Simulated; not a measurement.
{"material": "amorphous SiO₂/largely crystalline HfO₂ with an oxide layer of 50% Dy and 50% In, at 3.6×10¹⁴ cations/cm²", "family": "thinner and thicker dipole layers between amorphous silica and largely crystalline hafnia", "design": {"dopant": "Dy", "codopant": "In", "share": 50, "cations": 4}, "added_cations_1e14_per_cm2": {"Dy": 1.81, "In": 1.81}, "method": "Learned potentials made this structure. NEP89 quenched the two films, and PET-MAD relaxed them, and then, with every mass set to 25 u, melted the middle of the stack at 5000 K, held it at 3200 K for 4.5 ps, cooled it to 1400 K in 9 ps and then to 100 K, and relaxed it. r²SCAN in our DFT code at 500 eV (PAW, Γ point, dipole correction) then relaxed it for up to 12 steps, towards 0.12 eV/Å. Atoms tagged 0 stayed where the potentials put them, and those tagged 2 moved as one body. The undoped stacks' and crystalline oxides' values were calculated beforehand in our DFT code, with the same PAW files. A threshold shift is the vacuum step of a blank, which is the same stack with a layer of HfO₂, less this stack's. The learned potential is poor for open 4f shells, so it melted Y in place of Dy, and only the DFT relaxation tells the two apart. There Dy is trivalent, with its 4f electrons held in the core, so their levels are left out of the gap. The blank's layer has as many cations as this one. What HSE06 adds to the blank is taken from a blank with eight. No cell was tested for whether bonds still join the silica to the hafnia.", "check_against_measurements": "At this dose the method failed its check. With La, Al and Y, mean shifts from the blank were 0.165 V off, where predicting no shift gives 0.166, though the three came out in the measured order. From the stack with no layer, which wasn't the check's zero, they were 0.05 V off. The measured values were interpolated or scaled from other doses, and the other elements and quantities are unchecked at this one. Measured with Dy alone, in other stacks: about −0.25 V from a 1 nm cap, of which an unknown share reached the interface (Van Elshocht et al., Journal of Vacuum Science and Technology B 27, 209, 2009). No measured shift was compared for In.", "limits": "There is no silicon channel, gate metal or fixed charge, and the layer was put at the interface by hand. The potentials have no explicit long-range electrostatics. PET-MAD's energies favour large dipoles more than r²SCAN's do, so it probably exaggerates differences between layers. The slab's free faces can set its gap. The melt's height is fixed by an assumed volume for each oxide, which the added thickness mostly repeats.", "note": "This is one small glass. Its step scatters from glass to glass by 0.6 to 1.2 V, depending on the layer, so only the mean of many is a prediction. A state's shares are as our DFT code divides it among the atoms, and another division would give other shares.", "caution": "Some of these results are doubtful; see the notes after them.", "zero_of_the_shifts": "The blank only adds HfO₂ to HfO₂, which should shift nothing, yet its vacuum step lies 0.21 ± 0.05 V from that of the stack with no layer, for an unknown cause. So the zero of these shifts is unsure by about that much, and those from the blank were mostly more negative than the measured ones. This layer's mean shift is negative from the blank and positive from the stack with no layer, so the calculation doesn't show which way it moves a threshold.", "threshold_shift_of_all_cells_V": {"mean": -0.118, "standard_error": 0.064, "cells": 128, "mean_from_the_stack_with_no_layer": 0.095}, "r2SCAN": {"vacuum_step_hafnia_less_silica_eV": -1.263, "slab_gap_eV": 3.957, "highest_filled_state_shares": {"O": 0.95, "Si": 0.0, "Hf": 0.04, "Dy": 0.0, "In": 0.0}, "lowest_empty_state_shares": {"O": 0.56, "Si": 0.01, "Hf": 0.2, "Dy": 0.02, "In": 0.2}, "threshold_shift_V": -0.727, "largest_force_left_eV_per_angstrom": 0.118, "dopants": {"Dy": {"effective_coordination_number": 5.42, "oxygen_bond_angstrom": 2.286, "share_of_its_oxygens_on_Si": 0.25, "share_of_its_oxygens_on_Hf": 0.83}, "In": {"effective_coordination_number": 4.75, "oxygen_bond_angstrom": 2.12, "share_of_its_oxygens_on_Si": 0.25, "share_of_its_oxygens_on_Hf": 0.62}}, "Si_O_Si_bridges": 43, "oxygens_on_one_Si": 10, "O_O_bonds": 0}, "structure_from_the_learned_potentials": {"cell_angstrom": [10.5, 10.5, 28.0], "elements": "O O O Si O O O Si Si Si O O O O Si O O O O O O O O O O Si Si O O O Si Si O Si O O Si O O O Si Si Si O Si O O Si O O O O O O O O Si O Si O O Si Si O Si O Si Si O Si O O O Hf O O Hf O O Hf O O O Hf O O Hf Hf Hf O O Hf Hf O O O Hf Hf O O O O O O O Hf O Hf Hf Hf O O O O O O O Hf O O Hf O O Hf O Hf O O O Hf Hf O Hf O O O O O O O O Hf Hf O O O O O Dy O Dy O In In", "tags": "1001110110101101100000101001101011100010000010100111001000101100001101112212211111121222211122112122221221111212122211112211211111112121122221211111111111", "positions_angstrom": [[5.339, 1.092, 16.944], [8.244, 7.063, 5.2], [1.873, 1.411, 7.019], [2.333, 5.049, 11.267], [8.907, 0.415, 11.943], [2.253, 6.275, 10.215], [1.326, 9.439, 7.288], [6.713, 5.87, 11.017], [9.672, 2.617, 9.6], [7.905, 9.722, 8.495], [5.561, 3.298, 10.171], [9.821, 8.393, 6.478], [7.432, 6.987, 11.935], [0.351, 1.689, 13.323], [4.308, 3.884, 6.408], [0.976, 10.1, 11.743], [4.633, 3.104, 12.738], [9.495, 9.501, 8.825], [7.973, 9.884, 5.284], [5.726, 4.216, 5.685], [7.394, 2.097, 5.552], [3.8, 10.243, 7.513], [6.533, 1.494, 11.787], [7.485, 3.846, 7.601], [7.372, 5.718, 9.537], [7.238, 3.66, 5.988], [0.405, 1.994, 6.768], [0.161, 1.993, 10.719], [6.797, 4.454, 11.997], [1.698, 5.361, 7.755], [4.207, 7.107, 12.018], [2.68, 9.256, 8.136], [3.063, 3.897, 10.4], [2.539, 9.831, 11.269], [8.215, 1.997, 9.926], [7.784, 0.582, 7.614], [1.443, 4.853, 6.224], [3.001, 4.612, 5.714], [9.445, 4.53, 14.753], [8.394, 4.509, 5.21], [8.338, 4.94, 8.459], [3.43, 1.327, 7.408], [1.965, 6.646, 8.694], [0.536, 7.417, 8.751], [2.876, 9.849, 15.657], [4.382, 4.26, 8.012], [9.436, 4.212, 9.444], [0.031, 8.687, 7.88], [7.431, 8.528, 7.456], [2.429, 9.689, 9.661], [3.311, 8.425, 11.726], [5.224, 0.803, 14.256], [0.649, 3.451, 6.131], [0.347, 5.81, 5.421], [7.225, 10.048, 9.946], [4.195, 2.248, 6.321], [9.213, 5.822, 5.736], [9.158, 5.789, 7.363], [5.883, 3.052, 11.739], [9.852, 1.128, 5.888], [1.013, 4.534, 11.944], [0.021, 0.914, 11.959], [8.248, 0.815, 6.06], [3.086, 7.684, 8.075], [8.273, 8.459, 6.041], [10.147, 2.132, 8.164], [6.836, 7.492, 13.407], [4.175, 3.378, 9.362], [3.798, 1.894, 8.88], [7.717, 0.81, 10.876], [3.274, 5.786, 12.463], [5.169, 6.442, 10.845], [9.218, 0.999, 20.525], [5.295, 9.835, 21.225], [8.887, 5.585, 17.826], [4.021, 2.693, 22.423], [5.494, 6.156, 20.913], [3.11, 9.293, 18.446], [9.585, 7.772, 20.014], [5.814, 3.008, 17.129], [4.926, 2.583, 18.865], [3.427, 3.992, 17.004], [0.548, 4.21, 17.45], [2.914, 7.718, 22.169], [10.088, 7.744, 17.042], [1.126, 4.369, 20.73], [5.388, 2.623, 20.883], [7.848, 0.956, 22.061], [0.457, 6.365, 20.713], [10.26, 1.865, 17.036], [2.22, 2.112, 18.659], [6.989, 0.154, 17.908], [2.674, 4.372, 22.032], [3.475, 9.673, 22.618], [9.121, 3.719, 20.045], [7.24, 6.934, 19.878], [0.056, 2.567, 20.99], [3.754, 0.802, 18.403], [6.094, 8.104, 21.714], [6.943, 5.943, 22.41], [3.88, 4.276, 20.387], [6.409, 4.341, 20.506], [2.45, 2.885, 14.683], [8.808, 9.477, 22.023], [1.22, 8.313, 21.26], [9.083, 3.512, 17.945], [8.587, 9.623, 18.515], [4.738, 8.076, 17.804], [7.427, 4.302, 14.603], [8.069, 7.577, 21.584], [7.609, 3.862, 16.576], [9.217, 2.626, 22.542], [4.205, 9.032, 16.08], [1.543, 2.702, 22.595], [1.645, 6.127, 22.474], [1.198, 0.71, 21.054], [5.479, 4.025, 15.351], [8.31, 7.469, 18.243], [3.37, 0.642, 11.698], [4.966, 6.117, 18.741], [10.306, 9.806, 20.461], [3.948, 7.746, 20.511], [3.125, 6.839, 17.179], [3.556, 1.449, 13.497], [6.232, 0.013, 22.8], [7.097, 0.503, 14.162], [0.602, 9.755, 18.636], [7.529, 2.06, 18.168], [6.689, 8.14, 17.301], [3.209, 5.219, 18.543], [1.684, 2.639, 16.848], [1.484, 5.421, 14.942], [7.98, 4.269, 21.908], [2.719, 0.771, 16.549], [6.511, 0.894, 20.496], [1.519, 6.386, 19.012], [7.864, 0.12, 16.012], [6.742, 2.708, 22.391], [9.373, 6.002, 21.92], [3.898, 0.896, 20.547], [4.099, 5.984, 22.432], [1.582, 8.13, 17.881], [2.774, 1.092, 22.193], [5.442, 9.761, 18.982], [7.22, 9.036, 13.625], [7.283, 6.358, 14.463], [2.703, 10.266, 14.138], [7.624, 2.428, 14.002], [9.988, 10.199, 16.751], [1.477, 9.087, 16.072], [3.544, 4.887, 14.773], [5.164, 7.324, 13.313], [10.366, 5.828, 16.147], [0.573, 3.732, 13.747]]}, "structure_after_r2SCAN": {"cell_angstrom": [10.5, 10.5, 28.0], "elements": "O O O Si O O O Si Si Si O O O O Si O O O O O O O O O O Si Si O O O Si Si O Si O O Si O O O Si Si Si O Si O O Si O O O O O O O O Si O Si O O Si Si O Si O Si Si O Si O O O Hf O O Hf O O Hf O O O Hf O O Hf Hf Hf O O Hf Hf O O O Hf Hf O O O O O O O Hf O Hf Hf Hf O O O O O O O Hf O O Hf O O Hf O Hf O O O Hf Hf O Hf O O O O O O O O Hf Hf O O O O O Dy O Dy O In In", "tags": "1001110110101101100000101001101011100010000010100111001000101100001101112212211111121222211122112122221221111212122211112211211111112121122221211111111111", "positions_angstrom": [[5.734, 0.962, 16.9], [8.244, 7.063, 5.2], [1.873, 1.411, 7.019], [2.41, 5.068, 11.283], [8.93, 0.413, 11.955], [2.258, 6.265, 10.212], [1.326, 9.439, 7.288], [6.781, 5.923, 10.958], [9.701, 2.624, 9.605], [7.905, 9.722, 8.495], [5.604, 3.286, 10.127], [9.821, 8.393, 6.478], [7.548, 7.024, 11.844], [0.34, 1.62, 13.374], [4.308, 3.884, 6.408], [1.058, 10.124, 11.765], [4.788, 3.159, 12.756], [9.495, 9.501, 8.825], [7.973, 9.884, 5.284], [5.726, 4.216, 5.685], [7.394, 2.097, 5.552], [3.8, 10.243, 7.513], [6.59, 1.541, 11.748], [7.485, 3.846, 7.601], [7.387, 5.782, 9.465], [7.238, 3.66, 5.988], [0.405, 1.994, 6.768], [0.184, 2.006, 10.741], [6.896, 4.495, 11.878], [1.698, 5.361, 7.755], [4.307, 7.134, 11.999], [2.68, 9.256, 8.136], [3.127, 3.905, 10.419], [2.61, 9.825, 11.257], [8.259, 1.971, 9.904], [7.784, 0.582, 7.614], [1.443, 4.853, 6.224], [3.001, 4.612, 5.714], [9.778, 4.568, 14.775], [8.394, 4.509, 5.21], [8.338, 4.94, 8.459], [3.43, 1.327, 7.408], [1.965, 6.646, 8.694], [0.536, 7.417, 8.751], [3.313, 9.725, 15.634], [4.382, 4.26, 8.012], [9.428, 4.214, 9.46], [0.031, 8.687, 7.88], [7.431, 8.528, 7.456], [2.429, 9.691, 9.658], [3.358, 8.409, 11.697], [5.663, 0.775, 14.216], [0.649, 3.451, 6.131], [0.347, 5.81, 5.421], [7.228, 10.042, 9.951], [4.195, 2.248, 6.321], [9.213, 5.822, 5.736], [9.158, 5.789, 7.363], [5.992, 3.109, 11.683], [9.852, 1.128, 5.888], [1.123, 4.529, 12.001], [0.073, 0.915, 11.969], [8.248, 0.815, 6.06], [3.086, 7.684, 8.075], [8.273, 8.459, 6.041], [10.147, 2.132, 8.164], [6.99, 7.488, 13.34], [4.2, 3.371, 9.357], [3.798, 1.894, 8.88], [7.742, 0.808, 10.856], [3.4, 5.798, 12.438], [5.241, 6.492, 10.798], [9.653, 0.895, 20.47], [5.729, 9.731, 21.171], [9.33, 5.488, 17.828], [4.455, 2.589, 22.369], [5.928, 6.052, 20.858], [3.542, 9.186, 18.416], [10.014, 7.678, 19.961], [6.214, 2.88, 17.083], [5.341, 2.488, 18.81], [3.831, 3.85, 16.922], [0.976, 4.078, 17.515], [3.348, 7.614, 22.115], [10.539, 7.632, 17.016], [1.561, 4.265, 20.676], [5.822, 2.518, 20.828], [8.282, 0.852, 22.007], [0.891, 6.261, 20.658], [10.665, 1.783, 16.931], [2.631, 1.98, 18.605], [7.404, -0.005, 17.768], [3.108, 4.268, 21.978], [3.909, 9.569, 22.564], [9.533, 3.594, 19.992], [7.665, 6.847, 19.817], [0.49, 2.463, 20.935], [4.176, 0.681, 18.359], [6.528, 8.0, 21.66], [7.377, 5.839, 22.356], [4.315, 4.172, 20.333], [6.843, 4.237, 20.451], [2.786, 2.62, 14.582], [9.242, 9.373, 21.969], [1.654, 8.209, 21.206], [9.475, 3.392, 17.9], [9.029, 9.529, 18.404], [5.172, 7.955, 17.789], [7.774, 4.298, 14.622], [8.504, 7.473, 21.53], [7.971, 3.834, 16.582], [9.651, 2.522, 22.488], [4.648, 8.934, 16.069], [1.978, 2.598, 22.541], [2.079, 6.023, 22.419], [1.632, 0.606, 21.0], [5.851, 3.899, 15.316], [8.744, 7.377, 18.201], [3.511, 0.601, 11.651], [5.399, 5.987, 18.678], [10.74, 9.702, 20.407], [4.382, 7.642, 20.457], [3.544, 6.745, 17.162], [3.951, 1.282, 13.459], [6.666, -0.091, 22.746], [7.548, 0.494, 14.07], [1.031, 9.67, 18.588], [7.958, 1.907, 18.056], [7.124, 8.068, 17.249], [3.638, 5.099, 18.461], [2.105, 2.539, 16.806], [1.9, 5.072, 15.011], [8.415, 4.165, 21.854], [3.136, 0.654, 16.499], [6.946, 0.79, 20.442], [1.959, 6.277, 18.975], [8.324, 0.049, 15.88], [7.176, 2.604, 22.337], [9.807, 5.898, 21.866], [4.332, 0.792, 20.493], [4.534, 5.88, 22.377], [2.011, 8.029, 17.858], [3.208, 0.988, 22.139], [5.884, 9.65, 18.932], [7.441, 9.003, 13.584], [7.421, 6.304, 14.349], [3.137, 10.107, 14.1], [7.941, 2.475, 13.893], [10.443, 10.111, 16.688], [1.918, 8.96, 16.04], [3.947, 4.59, 14.548], [5.314, 7.378, 13.244], [10.843, 5.696, 16.203], [0.832, 3.595, 13.782]]}, "notes_on_the_results": {"known_limit": "Where our DFT code holds a lanthanide's 4f shell in the core, it uses pslibrary's PAW files with an added f projector. That projector was set by agreement with VASP, so a repeat in VASP isn't wholly independent. "}, "run_times": ["melt and quench of 2 cells with the learned potential PET-MAD, 64 runs (154 atoms): 1,740 to 5,097 s each on 4 vCPUs (AMD EPYC, Intel Xeon).", "r²SCAN relaxation in our DFT code, 128 runs (154 atoms): 79 to 1,364 s each on 16 vCPUs (AMD EPYC, Intel Xeon).", "HSE06 single point in our DFT code, 4 runs (154 atoms): 399 to 471 s each on 16 vCPUs (AMD EPYC)."]}